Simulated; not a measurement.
{"material": "LaGa₂ on 6H-SiC(0001)", "family": "contacts to silicon carbide", "design": {"semiconductor": "6H-SiC", "face": "(0001)", "contact": "LaGa2"}, "name": "LaGa₂ on 6H-SiC(0001)", "semiconductor": "6H-SiC", "semiconductor_face": "(0001)", "contact": "LaGa2", "contact_structure": "relaxed from COD 8101139", "contact_space_group": "P6/mmm", "spin": "none, so any magnetic order is left out", "terminating_element": null, "segregated_element": null, "method": "Periodic cells of alternating semiconductor and contact, each with two interfaces and its own orientation of the contact, which takes the strain. The learned potential PET-MAD chose each cell's endings and arrangement. Our DFT code then relaxed all but the semiconductor's middle in r²SCAN (PAW, 480 eV). A barrier joins r²SCAN's Fermi level to the bulk's HSE06 band edges through the electrostatic potential in that middle, with spin–orbit coupling in the valence edge. It is the named face's, and the interface energy is the mean of that face's and the opposite one's. The interface energy is against the bulk semiconductor and the strained contact, whose strain energy is the learned potential's, at the chemical potentials given, which are in the middle of any range that is left free, and against the pure element for any added atoms. That with no reservoir has each cell at the potentials that favour it least, of those that the two crystals allow. A relaxation has settled once its forces are under 0.12 eV/Å and the next step promises under 0.03 eV, or once they are under 0.35 eV/Å and two steps have gained under 0.03 eV.", "check_against_measurements": {"summary": "This method failed its comparison with measurements on such contacts. Against 8 published barriers of cleanly laid or reacted contacts on bare 6H-SiC, it was 0.39 eV off (root mean square), and 0.18 eV too high on average. Seven more, on oxygen-covered 3C-SiC, were 0.71 eV too low. Over all 15, the difference between two contacts was 0.51 eV off, which is worse than the 0.41 eV of predicting none, and had the right sign in only 12 of 23 pairs that differ by 0.2 eV or more. Most compounds, and interface energies, are unchecked. The calculated gaps are 0.11 to 0.14 eV under the measured ones in Hara's thesis (Kyoto University). So these values are this method's, and aren't known to be a real contact's.", "properties": {}}, "notes": ["on this polar face the barrier is rough, as the potential's slope in the semiconductor's middle is followed in a straight line to the face", "every interface is clean and at 0 K; the search lets the outer 3 to 4 Å of each crystal mix, which for a reactive metal can take up most or all of the contact, as that may be only 11 Å thick", "the search is short and can miss the lowest arrangement, and the barriers have no image lowering or band bending", "the k-mesh is shifted to leave out the zone's centre, so states at a band's very edge aren't sampled; a negative barrier means that the Fermi level lies in the band, and its size is rough", "VASP supplied the band edges' small steps from the k-mesh to the true extrema, and the spin–orbit shift", "the search could add or remove outer atoms, so the element that meets the contact needn't be the one that usually ends this face"], "electron_barrier_eV": 1.14, "hole_barrier_eV": 1.77, "hse06_band_gap_eV": 2.91, "interface_energy_J_per_m2": 1.83, "interface_energy_with_no_reservoir_J_per_m2": 2.26, "values_are": "means over the cells", "cells_without_a_result": 0, "barrier_standard_error_eV": 0.22, "barrier_standard_error_is": "from these cells' scatter", "chemical_potentials_against_the_elements_eV": {"Si": -0.36, "C": -0.36, "La": -1.23, "Ga": -0.62}, "cells": [{"contact_face": "(0001)", "contact_strains_percent": [-5.3, -5.3], "area_angstrom2": 57.4, "formula": "C63Ga24La16Si63", "electron_barrier_eV": 1.36, "hole_barrier_eV": 1.55, "interface_energy_J_per_m2": 1.81, "rough_electron_barrier_at_the_opposite_face_eV": 1.95, "k_mesh": [4, 4, 1], "largest_force_eV_per_angstrom": 0.05, "relaxation_settled": true, "thickest_mixed_layer_angstrom": 0.0, "contact_atoms": 40, "contact_atoms_over_3.6_angstrom_from_the_semiconductors": 32, "structure_from_the_learned_potential": {"lattice_angstrom": [[-1.538, 7.993, 0.0], [-6.153, -5.329, 0.0], [0.062, -0.861, 39.494]], "species": ["Ga", "Ga", "Ga", "Ga", "Ga", "Ga", "Ga", "Ga", "La", "La", "La", "La", "C", "C", "C", "C", "C", "C", "C", "Si", "Si", "Si", "Si", "Si", "Si", "Si", "C", "C", "C", "C", "C", "C", "C", "Si", "Si", "Si", "Si", "Si", "Si", "Si", "C", "C", "C", "C", "C", "C", "C", "Si", "Si", "Si", "Si", "Si", "Si", "Si", "C", "C", "C", "C", "C", "C", "C", "Si", "Si", "Si", "Si", "Si", "Si", "Si", "C", "C", "C", "C", "C", "C", "C", "Si", "Si", "Si", "Si", "Si", "Si", "Si", "C", "C", "C", "C", "C", "C", "C", "Si", "Si", "Si", "Si", "Si", "Si", "Si", "C", "C", "C", "C", "C", "C", "C", "Si", "Si", "Si", "Si", "Si", "Si", "Si", "C", "C", "C", "C", "C", "C", "C", "Si", "Si", "Si", "Si", "Si", "Si", "Si", "C", "C", "C", "C", "C", "C", "C", "Si", "Si", "Si", "Si", "Si", "Si", "Si", "La", "La", "La", "La", "Ga", "Ga", "Ga", "Ga", "Ga", "Ga", "Ga", "Ga", "La", "La", "La", "La", "Ga", "Ga", "Ga", "Ga", "Ga", "Ga", "Ga", "Ga", "La", "La", "La", "La"], "cartesian_positions_angstrom": [[-1.595, 0.043, -15.004], [-2.359, 4.024, -15.002], [-5.424, 1.368, -14.99], [-4.665, -2.631, -14.92], [-1.588, 6.255, -14.852], [-4.684, 3.581, -14.703], [-0.814, 2.276, -14.707], [-3.879, -0.426, -14.694], [-3.126, 1.822, -12.569], [-3.755, 5.646, -12.497], [-5.647, -4.869, -12.475], [-6.114, -0.648, -12.471], [-1.541, 6.217, -10.501], [-3.101, 3.552, -10.43], [-1.53, 0.906, -10.43], [-4.605, 0.869, -10.43], [-6.148, -1.778, -10.329], [-6.156, 3.561, -10.327], [-3.081, -1.783, -10.318], [-6.136, 1.755, -9.819], [-1.573, 4.436, -9.813], [-1.528, -0.862, -9.811], [-4.589, -0.891, -9.762], [-4.629, 4.418, -9.76], [-6.167, -3.527, -9.757], [-3.077, 1.772, -9.74], [-6.158, 1.766, -7.888], [-1.548, 4.448, -7.886], [-1.528, -0.885, -7.884], [-3.078, 1.776, -7.852], [-4.617, -0.883, -7.849], [-4.612, 4.436, -7.848], [-6.16, -3.555, -7.847], [-6.16, -0.001, -7.252], [-3.078, 5.334, -7.251], [-7.688, 2.66, -7.25], [-3.071, -0.008, -7.244], [-4.627, 2.66, -7.244], [-1.539, 2.674, -7.243], [-4.616, -2.664, -7.239], [-4.616, -2.665, -5.338], [-6.157, -0.0, -5.346], [-3.074, -0.001, -5.342], [-4.619, 2.661, -5.342], [0.0, -0.002, -5.344], [-1.542, 2.668, -5.342], [-3.077, 5.33, -5.345], [-6.155, -3.553, -4.727], [-1.54, 4.443, -4.726], [-4.616, -0.888, -4.728], [-6.156, 1.774, -4.725], [-1.537, -0.889, -4.726], [-3.078, 1.776, -4.726], [-4.616, 4.44, -4.727], [-6.153, -3.553, -2.831], [-1.538, 4.441, -2.831], [-4.615, -0.888, -2.831], [-6.153, 1.776, -2.831], [-1.538, -0.888, -2.831], [-3.077, 1.776, -2.831], [-4.615, 4.441, -2.831], [-1.538, 0.888, -2.204], [-3.077, 3.553, -2.204], [-6.153, -1.776, -2.204], [-1.538, 6.217, -2.204], [-3.077, -1.776, -2.204], [-4.615, 0.888, -2.204], [-6.153, 3.553, -2.204], [-1.538, 0.888, -0.317], [-3.077, 3.553, -0.317], [-6.153, -1.776, -0.317], [-1.538, 6.217, -0.317], [-3.077, -1.776, -0.317], [-4.615, 0.888, -0.317], [-6.153, 3.553, -0.317], [-4.615, -2.664, 0.314], [-6.153, 0.0, 0.314], [-3.077, 0.0, 0.314], [-4.615, 2.664, 0.314], [0.0, 0.0, 0.314], [-1.538, 2.664, 0.314], [-3.077, 5.329, 0.314], [-4.615, -2.664, 2.206], [-6.153, 0.0, 2.206], [-3.077, 0.0, 2.206], [-4.615, 2.664, 2.206], [0.0, 0.0, 2.206], [-1.538, 2.664, 2.206], [-3.077, 5.329, 2.206], [-1.538, 0.888, 2.831], [-3.077, 3.553, 2.831], [-6.153, -1.776, 2.831], [-1.538, 6.217, 2.831], [-3.077, -1.776, 2.831], [-4.615, 0.888, 2.831], [-6.153, 3.553, 2.831], [-1.535, 0.883, 4.722], [-3.077, 3.552, 4.72], [-6.154, -1.776, 4.729], [-1.544, 6.217, 4.722], [-3.073, -1.77, 4.723], [-4.616, 0.89, 4.72], [-6.152, 3.554, 4.72], [-6.152, -3.558, 5.349], [-1.544, 4.443, 5.35], [-4.611, -0.884, 5.349], [-6.161, 1.775, 5.341], [-1.537, -0.888, 5.366], [-3.072, 1.772, 5.34], [-4.612, 4.449, 5.341], [-3.066, 1.771, 7.224], [-6.163, 1.77, 7.227], [-4.616, 4.454, 7.227], [-4.605, -0.881, 7.24], [-6.152, -3.563, 7.241], [-1.549, 4.448, 7.242], [-1.537, -0.888, 7.279], [-4.615, 2.666, 7.8], [-1.531, 2.671, 7.855], [-6.153, -0.01, 7.859], [-4.624, -2.658, 7.858], [-3.074, 0.011, 7.9], [-7.682, 2.659, 7.904], [-3.088, 5.326, 7.906], [-4.62, 2.664, 9.652], [-1.523, 2.691, 9.737], [-6.142, -0.033, 9.744], [-4.65, -2.66, 9.744], [-3.068, 0.038, 9.84], [-7.664, 2.642, 9.849], [-3.118, 5.318, 9.852], [-3.082, 1.882, 10.346], [-6.061, 1.721, 10.356], [-4.712, 4.382, 10.36], [-4.604, -0.901, 10.451], [-1.532, 4.449, 10.45], [-6.174, -3.544, 10.453], [-1.538, -0.883, 10.504], [-3.646, 4.977, 13.059], [-7.038, 2.426, 13.059], [-3.121, 0.744, 13.073], [-6.144, -1.721, 13.175], [-4.602, 2.712, 15.128], [-1.503, 5.399, 15.245], [-3.828, -1.314, 15.25], [-0.784, 1.393, 15.249], [-2.312, 3.174, 15.454], [-4.607, -3.527, 15.458], [-5.35, 0.498, 15.464], [-1.524, -0.838, 15.511], [-3.832, 4.934, 17.67], [-6.898, 2.275, 17.672], [-3.063, 0.951, 17.674], [-6.137, -1.722, 17.674], [-1.526, -0.833, 20.01], [-4.604, -3.497, 20.002], [-2.294, 3.166, 20.01], [-5.373, 0.5, 20.011], [-1.527, 5.386, 19.989], [-4.602, 2.72, 19.989], [-0.759, 1.387, 19.991], [-3.833, -1.275, 19.984], [-3.837, 4.944, 22.324], [-6.903, 2.291, 22.325], [-3.06, 0.951, 22.333], [-6.128, -1.717, 22.323]]}, "structure_relaxed_in_r2scan": {"lattice_angstrom": [[-1.538, 7.993, 0.0], [-6.153, -5.329, 0.0], [0.021, -0.829, 39.558]], "species": ["Ga", "Ga", "Ga", "Ga", "Ga", "Ga", "Ga", "Ga", "La", "La", "La", "La", "C", "C", "C", "C", "C", "C", "C", "Si", "Si", "Si", "Si", "Si", "Si", "Si", "C", "C", "C", "C", "C", "C", "C", "Si", "Si", "Si", "Si", "Si", "Si", "Si", "C", "C", "C", "C", "C", "C", "C", "Si", "Si", "Si", "Si", "Si", "Si", "Si", "C", "C", "C", "C", "C", "C", "C", "Si", "Si", "Si", "Si", "Si", "Si", "Si", "C", "C", "C", "C", "C", "C", "C", "Si", "Si", "Si", "Si", "Si", "Si", "Si", "C", "C", "C", "C", "C", "C", "C", "Si", "Si", "Si", "Si", "Si", "Si", "Si", "C", "C", "C", "C", "C", "C", "C", "Si", "Si", "Si", "Si", "Si", "Si", "Si", "C", "C", "C", "C", "C", "C", "C", "Si", "Si", "Si", "Si", "Si", "Si", "Si", "C", "C", "C", "C", "C", "C", "C", "Si", "Si", "Si", "Si", "Si", "Si", "Si", "La", "La", "La", "La", "Ga", "Ga", "Ga", "Ga", "Ga", "Ga", "Ga", "Ga", "La", "La", "La", "La", "Ga", "Ga", "Ga", "Ga", "Ga", "Ga", "Ga", "Ga", "La", "La", "La", "La"], "cartesian_positions_angstrom": [[-1.539, 0.022, -15.047], [-2.334, 3.991, -15.052], [-5.376, 1.327, -15.045], [-4.628, -2.652, -14.938], [-1.549, 6.207, -14.891], [-4.665, 3.539, -14.755], [-0.778, 2.246, -14.739], [-3.823, -0.468, -14.734], [-3.098, 1.786, -12.54], [-3.634, 5.507, -12.389], [-5.739, -4.958, -12.376], [-6.038, -0.575, -12.388], [-1.536, 6.214, -10.539], [-3.095, 3.547, -10.453], [-1.528, 0.906, -10.452], [-4.599, 0.868, -10.453], [-6.147, -1.793, -10.332], [-6.139, 3.56, -10.336], [-3.088, -1.775, -10.333], [-6.121, 1.753, -9.802], [-1.567, 4.423, -9.801], [-1.534, -0.858, -9.801], [-4.584, -0.896, -9.744], [-4.63, 4.416, -9.743], [-6.159, -3.527, -9.743], [-3.072, 1.772, -9.73], [-6.158, 1.765, -7.887], [-1.546, 4.451, -7.886], [-1.524, -0.888, -7.886], [-3.076, 1.776, -7.859], [-4.617, -0.882, -7.849], [-4.607, 4.439, -7.85], [-6.156, -3.559, -7.849], [-6.158, -0.002, -7.245], [-3.074, 5.334, -7.243], [-7.686, 2.659, -7.243], [-3.069, -0.009, -7.242], [-4.624, 2.662, -7.242], [-1.534, 2.673, -7.241], [-4.614, -2.665, -7.235], [-4.615, -2.664, -5.339], [-6.154, -0.001, -5.345], [-3.07, -0.0, -5.345], [-4.618, 2.659, -5.345], [0.002, -0.002, -5.344], [-1.541, 2.669, -5.344], [-3.076, 5.33, -5.344], [-6.154, -3.553, -4.723], [-1.538, 4.444, -4.72], [-4.614, -0.887, -4.723], [-6.156, 1.773, -4.72], [-1.534, -0.89, -4.72], [-3.076, 1.776, -4.722], [-4.614, 4.44, -4.723], [-6.153, -3.553, -2.831], [-1.538, 4.441, -2.831], [-4.615, -0.888, -2.831], [-6.153, 1.776, -2.831], [-1.538, -0.888, -2.831], [-3.077, 1.776, -2.831], [-4.615, 4.441, -2.831], [-1.538, 0.888, -2.204], [-3.077, 3.553, -2.204], [-6.153, -1.776, -2.204], [-1.538, 6.217, -2.204], [-3.077, -1.776, -2.204], [-4.615, 0.888, -2.204], [-6.153, 3.553, -2.204], [-1.538, 0.888, -0.317], [-3.077, 3.553, -0.317], [-6.153, -1.776, -0.317], [-1.538, 6.217, -0.317], [-3.077, -1.776, -0.317], [-4.615, 0.888, -0.317], [-6.153, 3.553, -0.317], [-4.615, -2.664, 0.314], [-6.153, 0.0, 0.314], [-3.077, 0.0, 0.314], [-4.615, 2.664, 0.314], [0.0, 0.0, 0.314], [-1.538, 2.664, 0.314], [-3.077, 5.329, 0.314], [-4.615, -2.664, 2.206], [-6.153, 0.0, 2.206], [-3.077, 0.0, 2.206], [-4.615, 2.664, 2.206], [0.0, 0.0, 2.206], [-1.538, 2.664, 2.206], [-3.077, 5.329, 2.206], [-1.538, 0.888, 2.831], [-3.077, 3.553, 2.831], [-6.153, -1.776, 2.831], [-1.538, 6.217, 2.831], [-3.077, -1.776, 2.831], [-4.615, 0.888, 2.831], [-6.153, 3.553, 2.831], [-1.534, 0.882, 4.722], [-3.078, 3.552, 4.718], [-6.154, -1.775, 4.732], [-1.544, 6.219, 4.722], [-3.072, -1.771, 4.722], [-4.614, 0.889, 4.718], [-6.15, 3.551, 4.719], [-6.151, -3.561, 5.345], [-1.547, 4.446, 5.346], [-4.608, -0.884, 5.346], [-6.159, 1.772, 5.339], [-1.537, -0.888, 5.368], [-3.07, 1.772, 5.336], [-4.613, 4.449, 5.339], [-3.062, 1.775, 7.218], [-6.159, 1.763, 7.224], [-4.619, 4.452, 7.224], [-4.598, -0.882, 7.236], [-6.152, -3.571, 7.235], [-1.554, 4.452, 7.237], [-1.536, -0.886, 7.297], [-4.614, 2.663, 7.791], [-1.523, 2.677, 7.84], [-6.148, -0.022, 7.847], [-4.63, -2.66, 7.848], [-3.071, 0.024, 7.906], [-7.67, 2.651, 7.913], [-3.098, 5.322, 7.915], [-4.617, 2.659, 9.631], [-1.509, 2.709, 9.715], [-6.127, -0.053, 9.729], [-4.661, -2.664, 9.728], [-3.05, 0.07, 9.855], [-7.639, 2.617, 9.867], [-3.145, 5.315, 9.869], [-3.063, 1.945, 10.352], [-6.012, 1.675, 10.374], [-4.766, 4.354, 10.382], [-4.57, -0.908, 10.426], [-1.54, 4.473, 10.435], [-6.188, -3.561, 10.436], [-1.535, -0.881, 10.508], [-3.564, 4.994, 12.936], [-7.078, 2.506, 12.934], [-3.188, 0.67, 12.94], [-6.146, -1.731, 13.004], [-4.596, 2.721, 15.155], [-1.497, 5.406, 15.28], [-3.85, -1.315, 15.312], [-0.794, 1.4, 15.302], [-2.309, 3.193, 15.465], [-4.61, -3.525, 15.477], [-5.351, 0.519, 15.464], [-1.532, -0.83, 15.507], [-3.846, 4.938, 17.679], [-6.914, 2.266, 17.684], [-3.063, 0.951, 17.68], [-6.145, -1.718, 17.695], [-1.528, -0.832, 20.017], [-4.606, -3.498, 20.019], [-2.297, 3.165, 19.997], [-5.376, 0.5, 20.0], [-1.533, 5.379, 20.051], [-4.606, 2.713, 20.029], [-0.762, 1.381, 20.027], [-3.837, -1.282, 20.002], [-3.848, 4.942, 22.344], [-6.904, 2.282, 22.346], [-3.072, 0.941, 22.327], [-6.136, -1.732, 22.343]]}}, {"contact_face": "(10-10)", "contact_strains_percent": [2.8, -7.0], "area_angstrom2": 73.8, "formula": "C81Ga30La16Si82", "electron_barrier_eV": 0.92, "hole_barrier_eV": 1.99, "interface_energy_J_per_m2": 1.85, "rough_electron_barrier_at_the_opposite_face_eV": 1.56, "k_mesh": [4, 4, 1], "largest_force_eV_per_angstrom": 0.108, "relaxation_settled": true, "thickest_mixed_layer_angstrom": 0.4, "contact_atoms": 46, "contact_atoms_over_3.6_angstrom_from_the_semiconductors": 31, "structure_from_the_learned_potential": {"lattice_angstrom": [[9.23, 0.0, 0.0], [-4.615, 7.993, 0.0], [5.174, -2.23, 37.892]], "species": ["Ga", "Ga", "Ga", "Ga", "La", "La", "La", "La", "Si", "Ga", "Ga", "C", "C", "C", "C", "C", "C", "C", "C", "C", "Si", "Si", "Si", "Si", "Si", "Si", "Si", "Si", "Si", "C", "C", "C", "C", "C", "C", "C", "C", "C", "Si", "Si", "Si", "Si", "Si", "Si", "Si", "Si", "Si", "C", "C", "C", "C", "C", "C", "C", "C", "C", "Si", "Si", "Si", "Si", "Si", "Si", "Si", "Si", "Si", "C", "C", "C", "C", "C", "C", "C", "C", "C", "Si", "Si", "Si", "Si", "Si", "Si", "Si", "Si", "Si", "C", "C", "C", "C", "C", "C", "C", "C", "C", "Si", "Si", "Si", "Si", "Si", "Si", "Si", "Si", "Si", "C", "C", "C", "C", "C", "C", "C", "C", "C", "Si", "Si", "Si", "Si", "Si", "Si", "Si", "Si", "Si", "C", "C", "C", "C", "C", "C", "C", "C", "C", "Si", "Si", "Si", "Si", "Si", "Si", "Si", "Si", "Si", "C", "C", "C", "C", "C", "C", "C", "C", "C", "Si", "Si", "Si", "Si", "Si", "Si", "Si", "Si", "Si", "C", "C", "C", "C", "C", "C", "C", "C", "C", "Si", "Si", "Si", "Si", "Si", "Si", "Si", "Si", "Si", "Ga", "Ga", "Ga", "Ga", "La", "La", "La", "La", "Ga", "Ga", "Ga", "Ga", "Ga", "Ga", "Ga", "Ga", "La", "La", "La", "La", "Ga", "Ga", "Ga", "Ga", "Ga", "Ga", "Ga", "Ga", "La", "La", "La", "La", "Ga", "Ga", "Ga", "Ga"], "cartesian_positions_angstrom": [[4.551, 6.901, -14.304], [1.249, 4.611, -14.204], [3.378, 0.46, -14.193], [7.052, 2.408, -14.186], [-1.64, 5.059, -12.781], [0.494, 1.699, -12.708], [1.799, 7.73, -12.659], [4.507, 2.972, -12.608], [4.502, 5.968, -12.172], [2.257, 4.844, -11.979], [3.08, 0.026, -11.762], [7.71, 0.849, -10.477], [6.127, 3.586, -10.471], [4.588, 0.875, -10.456], [-0.027, 3.53, -10.429], [-1.538, 6.273, -10.391], [1.568, 6.157, -10.365], [1.586, 0.865, -10.377], [3.035, 3.597, -10.348], [4.637, 6.238, -10.318], [6.189, 1.794, -9.91], [-1.559, 4.412, -9.818], [-0.038, 1.763, -9.796], [0.033, 7.074, -9.768], [3.086, 7.118, -9.755], [3.067, 1.814, -9.751], [4.631, 4.444, -9.748], [-3.073, 7.109, -9.715], [1.459, 4.395, -9.671], [6.15, 1.775, -7.943], [-1.546, 4.454, -7.892], [0.007, 1.764, -7.882], [0.013, 7.106, -7.877], [3.085, 1.787, -7.866], [3.075, 7.106, -7.859], [4.612, 4.44, -7.856], [-3.075, 7.106, -7.842], [1.519, 4.431, -7.812], [7.683, 2.662, -7.279], [6.158, 0.015, -7.255], [4.632, 2.661, -7.25], [3.086, 0.004, -7.238], [3.072, 5.328, -7.228], [-3.079, 5.327, -7.232], [-0.014, 5.332, -7.227], [9.226, -0.003, -7.23], [1.535, 2.652, -7.222], [-0.001, -0.0, -5.338], [7.689, 2.664, -5.366], [6.152, 5.328, -5.339], [-1.536, 7.995, -5.343], [1.535, 2.658, -5.333], [-0.007, 5.331, -5.336], [1.538, 7.998, -5.351], [4.619, 2.663, -5.349], [3.074, 5.329, -5.336], [3.074, 7.106, -4.721], [6.155, 1.777, -4.726], [4.614, 4.439, -4.721], [-3.076, 7.106, -4.72], [-0.006, 1.776, -4.722], [-1.542, 4.437, -4.722], [0.002, 7.108, -4.721], [3.08, 1.777, -4.721], [1.536, 4.44, -4.719], [3.077, 7.105, -2.831], [6.153, 1.776, -2.831], [4.615, 4.441, -2.831], [-3.077, 7.105, -2.831], [0.0, 1.776, -2.831], [-1.538, 4.441, -2.831], [0.0, 7.105, -2.831], [3.077, 1.776, -2.831], [1.538, 4.441, -2.831], [1.538, 6.217, -2.204], [4.615, 0.888, -2.204], [3.077, 3.553, -2.204], [4.615, 6.217, -2.204], [7.692, 0.888, -2.204], [6.153, 3.553, -2.204], [-1.538, 6.217, -2.204], [1.538, 0.888, -2.204], [0.0, 3.553, -2.204], [1.538, 6.217, -0.317], [4.615, 0.888, -0.317], [3.077, 3.553, -0.317], [4.615, 6.217, -0.317], [7.692, 0.888, -0.317], [6.153, 3.553, -0.317], [-1.538, 6.217, -0.317], [1.538, 0.888, -0.317], [0.0, 3.553, -0.317], [0.0, 0.0, 0.314], [7.692, 2.664, 0.314], [6.153, 5.329, 0.314], [-1.538, 7.993, 0.314], [1.538, 2.664, 0.314], [0.0, 5.329, 0.314], [1.538, 7.993, 0.314], [4.615, 2.664, 0.314], [3.077, 5.329, 0.314], [0.0, 0.0, 2.206], [7.692, 2.664, 2.206], [6.153, 5.329, 2.206], [-1.538, 7.993, 2.206], [1.538, 2.664, 2.206], [0.0, 5.329, 2.206], [1.538, 7.993, 2.206], [4.615, 2.664, 2.206], [3.077, 5.329, 2.206], [1.538, 6.217, 2.831], [4.615, 0.888, 2.831], [3.077, 3.553, 2.831], [4.615, 6.217, 2.831], [7.692, 0.888, 2.831], [6.153, 3.553, 2.831], [-1.538, 6.217, 2.831], [1.538, 0.888, 2.831], [0.0, 3.553, 2.831], [1.538, 6.213, 4.725], [4.615, 0.887, 4.725], [3.073, 3.554, 4.725], [4.614, 6.216, 4.72], [7.695, 0.891, 4.721], [6.158, 3.554, 4.721], [-1.536, 6.219, 4.724], [1.542, 0.888, 4.724], [-0.003, 3.551, 4.722], [3.076, 7.109, 5.338], [6.152, 1.776, 5.34], [4.617, 4.438, 5.338], [-3.08, 7.103, 5.344], [0.007, 1.775, 5.347], [-1.535, 4.447, 5.349], [0.004, 7.102, 5.352], [3.077, 1.781, 5.351], [1.528, 4.435, 5.353], [4.618, 4.434, 7.226], [3.074, 7.111, 7.226], [6.154, 1.776, 7.23], [-3.087, 7.099, 7.241], [-1.533, 4.454, 7.248], [0.013, 1.774, 7.245], [0.008, 7.104, 7.254], [3.081, 1.784, 7.252], [1.523, 4.432, 7.259], [3.075, 5.328, 7.816], [-1.534, 2.667, 7.825], [-1.543, 7.992, 7.844], [4.605, 7.991, 7.866], [6.146, 5.321, 7.867], [6.162, 0.01, 7.873], [4.628, 2.667, 7.874], [-0.003, 5.339, 7.904], [1.545, 2.657, 7.899], [3.061, 5.322, 9.665], [-1.524, 2.674, 9.68], [-1.553, 7.986, 9.708], [4.588, 7.986, 9.787], [6.133, 5.306, 9.787], [6.169, 0.022, 9.791], [4.641, 2.667, 9.792], [-0.008, 5.352, 9.881], [1.557, 2.647, 9.865], [-3.086, 7.096, 10.36], [3.06, 7.052, 10.397], [4.557, 4.454, 10.4], [-0.028, 1.776, 10.414], [-1.557, 4.411, 10.424], [-0.01, 7.188, 10.422], [3.139, 1.73, 10.421], [1.562, 4.451, 10.424], [6.213, 1.811, 10.449], [2.919, 5.224, 12.338], [-1.188, 2.839, 12.363], [4.059, 0.555, 12.474], [-2.873, 7.25, 12.692], [-0.18, 5.746, 13.466], [1.832, 2.244, 13.544], [5.471, 3.983, 13.676], [7.746, 0.036, 13.71], [4.85, 0.835, 14.832], [2.665, 4.922, 14.854], [-0.906, 2.888, 14.874], [-3.143, 6.862, 14.985], [6.418, 2.165, 16.136], [4.144, 6.188, 16.217], [0.707, 4.191, 16.113], [2.996, 0.225, 16.235], [-2.1, 5.058, 17.385], [0.183, 1.07, 17.38], [1.317, 7.06, 17.365], [3.649, 3.07, 17.372], [6.599, 1.917, 18.62], [4.303, 5.908, 18.654], [0.836, 3.92, 18.605], [3.111, -0.03, 18.692], [-1.079, 3.243, 19.913], [-3.427, 7.24, 19.983], [2.361, 5.263, 19.904], [4.695, 1.282, 19.959], [-0.444, 6.158, 21.12], [1.87, 2.094, 21.182], [7.644, 0.147, 21.251], [5.338, 4.132, 21.229], [-0.892, 3.008, 22.38], [-3.267, 6.95, 22.469], [2.53, 4.9, 22.325], [4.85, 1.001, 22.43]]}, "structure_relaxed_in_r2scan": {"lattice_angstrom": [[9.23, 0.0, 0.0], [-4.615, 7.993, 0.0], [5.219, -2.529, 37.954]], "species": ["Ga", "Ga", "Ga", "Ga", "La", "La", "La", "La", "Si", "Ga", "Ga", "C", "C", "C", "C", "C", "C", "C", "C", "C", "Si", "Si", "Si", "Si", "Si", "Si", "Si", "Si", "Si", "C", "C", "C", "C", "C", "C", "C", "C", "C", "Si", "Si", "Si", "Si", "Si", "Si", "Si", "Si", "Si", "C", "C", "C", "C", "C", "C", "C", "C", "C", "Si", "Si", "Si", "Si", "Si", "Si", "Si", "Si", "Si", "C", "C", "C", "C", "C", "C", "C", "C", "C", "Si", "Si", "Si", "Si", "Si", "Si", "Si", "Si", "Si", "C", "C", "C", "C", "C", "C", "C", "C", "C", "Si", "Si", "Si", "Si", "Si", "Si", "Si", "Si", "Si", "C", "C", "C", "C", "C", "C", "C", "C", "C", "Si", "Si", "Si", "Si", "Si", "Si", "Si", "Si", "Si", "C", "C", "C", "C", "C", "C", "C", "C", "C", "Si", "Si", "Si", "Si", "Si", "Si", "Si", "Si", "Si", "C", "C", "C", "C", "C", "C", "C", "C", "C", "Si", "Si", "Si", "Si", "Si", "Si", "Si", "Si", "Si", "C", "C", "C", "C", "C", "C", "C", "C", "C", "Si", "Si", "Si", "Si", "Si", "Si", "Si", "Si", "Si", "Ga", "Ga", "Ga", "Ga", "La", "La", "La", "La", "Ga", "Ga", "Ga", "Ga", "Ga", "Ga", "Ga", "Ga", "La", "La", "La", "La", "Ga", "Ga", "Ga", "Ga", "Ga", "Ga", "Ga", "Ga", "La", "La", "La", "La", "Ga", "Ga", "Ga", "Ga"], "cartesian_positions_angstrom": [[4.515, 7.06, -14.282], [1.4, 4.426, -14.221], [3.545, 0.29, -14.154], [7.187, 2.248, -14.249], [-1.555, 4.995, -12.765], [0.549, 1.76, -12.671], [1.828, 7.739, -12.632], [4.558, 2.917, -12.585], [4.572, 5.945, -12.198], [2.299, 4.847, -11.981], [3.095, 0.021, -11.754], [7.709, 0.842, -10.461], [6.131, 3.577, -10.455], [4.595, 0.874, -10.459], [-0.029, 3.528, -10.426], [-1.536, 6.278, -10.402], [1.569, 6.154, -10.38], [1.587, 0.858, -10.378], [3.037, 3.589, -10.368], [4.637, 6.225, -10.327], [6.197, 1.789, -9.878], [-1.558, 4.406, -9.807], [-0.048, 1.762, -9.78], [0.036, 7.074, -9.764], [3.095, 7.111, -9.75], [3.069, 1.808, -9.746], [4.635, 4.442, -9.741], [-3.078, 7.101, -9.712], [1.461, 4.394, -9.683], [6.153, 1.774, -7.922], [-1.545, 4.453, -7.89], [0.008, 1.762, -7.875], [0.019, 7.101, -7.87], [3.084, 1.788, -7.86], [3.078, 7.096, -7.856], [4.611, 4.44, -7.853], [-3.077, 7.103, -7.838], [1.523, 4.43, -7.82], [7.686, 2.662, -7.272], [6.162, 0.01, -7.251], [4.631, 2.661, -7.247], [3.088, -0.0, -7.242], [3.072, 5.324, -7.229], [-3.077, 5.325, -7.233], [-0.012, 5.328, -7.229], [9.226, -0.005, -7.231], [1.535, 2.654, -7.223], [-0.003, -0.003, -5.339], [7.69, 2.663, -5.362], [6.152, 5.328, -5.34], [-1.534, 7.993, -5.345], [1.538, 2.658, -5.334], [-0.007, 5.329, -5.336], [1.54, 7.997, -5.35], [4.618, 2.66, -5.349], [3.076, 5.326, -5.338], [3.073, 7.104, -4.719], [6.154, 1.776, -4.725], [4.616, 4.435, -4.72], [-3.076, 7.105, -4.721], [-0.005, 1.774, -4.722], [-1.543, 4.436, -4.722], [0.003, 7.107, -4.722], [3.081, 1.773, -4.721], [1.536, 4.439, -4.72], [3.077, 7.105, -2.831], [6.153, 1.776, -2.831], [4.615, 4.441, -2.831], [-3.077, 7.105, -2.831], [0.0, 1.776, -2.831], [-1.538, 4.441, -2.831], [0.0, 7.105, -2.831], [3.077, 1.776, -2.831], [1.538, 4.441, -2.831], [1.538, 6.217, -2.204], [4.615, 0.888, -2.204], [3.077, 3.553, -2.204], [4.615, 6.217, -2.204], [7.692, 0.888, -2.204], [6.153, 3.553, -2.204], [-1.538, 6.217, -2.204], [1.538, 0.888, -2.204], [0.0, 3.553, -2.204], [1.538, 6.217, -0.317], [4.615, 0.888, -0.317], [3.077, 3.553, -0.317], [4.615, 6.217, -0.317], [7.692, 0.888, -0.317], [6.153, 3.553, -0.317], [-1.538, 6.217, -0.317], [1.538, 0.888, -0.317], [0.0, 3.553, -0.317], [0.0, 0.0, 0.314], [7.692, 2.664, 0.314], [6.153, 5.329, 0.314], [-1.538, 7.993, 0.314], [1.538, 2.664, 0.314], [0.0, 5.329, 0.314], [1.538, 7.993, 0.314], [4.615, 2.664, 0.314], [3.077, 5.329, 0.314], [0.0, 0.0, 2.206], [7.692, 2.664, 2.206], [6.153, 5.329, 2.206], [-1.538, 7.993, 2.206], [1.538, 2.664, 2.206], [0.0, 5.329, 2.206], [1.538, 7.993, 2.206], [4.615, 2.664, 2.206], [3.077, 5.329, 2.206], [1.538, 6.217, 2.831], [4.615, 0.888, 2.831], [3.077, 3.553, 2.831], [4.615, 6.217, 2.831], [7.692, 0.888, 2.831], [6.153, 3.553, 2.831], [-1.538, 6.217, 2.831], [1.538, 0.888, 2.831], [0.0, 3.553, 2.831], [1.534, 6.213, 4.724], [4.61, 0.885, 4.724], [3.071, 3.55, 4.724], [4.613, 6.215, 4.718], [7.692, 0.892, 4.72], [6.156, 3.552, 4.72], [-1.537, 6.222, 4.722], [1.543, 0.886, 4.723], [-0.002, 3.55, 4.722], [3.075, 7.108, 5.336], [6.148, 1.774, 5.343], [4.616, 4.437, 5.338], [-3.083, 7.101, 5.347], [0.008, 1.772, 5.345], [-1.538, 4.449, 5.344], [0.002, 7.103, 5.353], [3.076, 1.779, 5.354], [1.53, 4.436, 5.351], [4.618, 4.432, 7.222], [3.07, 7.111, 7.221], [6.149, 1.773, 7.231], [-3.086, 7.1, 7.242], [-1.538, 4.452, 7.238], [0.012, 1.77, 7.24], [0.004, 7.108, 7.248], [3.081, 1.776, 7.249], [1.525, 4.433, 7.251], [3.076, 5.328, 7.815], [-1.536, 2.666, 7.821], [-1.543, 7.989, 7.853], [4.602, 7.988, 7.875], [6.144, 5.319, 7.876], [6.158, 0.005, 7.881], [4.622, 2.666, 7.882], [-0.005, 5.341, 7.898], [1.548, 2.655, 7.897], [3.067, 5.325, 9.658], [-1.523, 2.673, 9.669], [-1.554, 7.98, 9.711], [4.588, 7.987, 9.797], [6.137, 5.306, 9.799], [6.166, 0.021, 9.799], [4.642, 2.666, 9.801], [-0.007, 5.351, 9.862], [1.555, 2.646, 9.856], [-3.084, 7.101, 10.374], [3.056, 7.049, 10.427], [4.553, 4.451, 10.425], [-0.036, 1.782, 10.413], [-1.549, 4.402, 10.421], [-0.012, 7.177, 10.432], [3.135, 1.726, 10.433], [1.567, 4.454, 10.412], [6.221, 1.815, 10.443], [2.868, 5.192, 12.358], [-1.238, 2.82, 12.369], [4.066, 0.552, 12.494], [-2.9, 7.179, 12.711], [-0.311, 5.768, 13.664], [1.788, 2.153, 13.645], [5.391, 3.937, 13.705], [7.647, 0.013, 13.706], [4.741, 0.921, 14.855], [2.538, 4.969, 14.848], [-1.015, 2.933, 14.884], [-3.323, 6.99, 14.992], [6.469, 1.95, 16.191], [4.213, 5.914, 16.24], [0.736, 3.986, 16.179], [3.052, -0.032, 16.274], [-2.13, 4.962, 17.432], [0.175, 0.967, 17.428], [1.301, 6.948, 17.392], [3.607, 2.947, 17.402], [6.506, 1.935, 18.64], [4.175, 5.99, 18.676], [0.73, 3.951, 18.646], [3.035, -0.04, 18.736], [-0.986, 2.919, 19.96], [-3.304, 6.862, 20.025], [2.503, 4.88, 19.945], [4.84, 0.913, 20.004], [-0.418, 5.938, 21.142], [1.901, 1.89, 21.191], [7.686, -0.068, 21.285], [5.345, 3.907, 21.294], [-0.924, 2.948, 22.423], [-3.359, 6.975, 22.494], [2.493, 4.849, 22.373], [4.749, 1.012, 22.452]]}}], "notes_on_the_results": {"notes": ["the search could add or remove atoms at the chemical potentials given, as if from a reservoir, and the interface energy includes what that gained; had the two crystals been their only source, with pure elements left over, the same cells would give 2.26 J/m², or less if those elements reacted in turn"]}, "run_times": ["structure search with the learned potential PET-MAD, 2 runs (166 to 209 atoms): 738 to 914 s each on 16 vCPUs (AMD EPYC).", "r²SCAN relaxation in our DFT code, 2 runs (166 to 209 atoms): 174 to 1,173 s each on 16 vCPUs (AMD EPYC, Intel Xeon).", "r²SCAN single point in our DFT code (166 atoms): 418 s on 16 vCPUs (AMD EPYC).", "r²SCAN single point in our DFT code (209 atoms): 400 s on 16 vCPUs (Intel Xeon)."]}